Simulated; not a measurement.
{"formula": "Rb2PtS2", "space_group": "Immm", "property": "infrared spectrum", "method": {"name": "r²SCAN+rVV10, from the harmonic vibrations at Γ and the Born charges, with the response to a field in r²SCAN", "program": "dft", "known_error": "In our tests of r²SCAN on 200 measured infrared and Raman lines of 41 crystals, half of the frequencies were within 1.6% and nine in ten within 7%, soft ones worst, but no intensity was compared with a measurement."}, "notes": ["By symmetry, the optical modes are 2Ag + B1g + B2g + 2B3g, seen in Raman spectra alone; and 2B1u + 2B2u + 2B3u, seen in infrared spectra alone.", "Only a few kinds of bond are examined in naming a mode's motion, so it may also stretch others.", "The lines are at their harmonic, transverse frequencies. Stability away from Γ wasn't calculated. Intensities are areas, averaged over directions and for a mole of the formula as it's written. A relative one has the largest as 100, and is null where symmetry forbids the line. Brackets give the direction of the field that is absorbed. Only the main shares of the kinetic energy are given.", "The values leave out spin–orbit coupling.", "The remaining notes are on the crystal's structure and ground state.", "The gap in r²SCAN+rVV10 is typically 20 to 30% too narrow, by our tests."], "caution": "The crystal's structure or ground state is in some doubt; see the notes after the results.", "structure": {"cell": {"a": 3.636, "b": 7.253, "c": 9.773}, "sites": [["Rb", "4i", 0, 0, 0.3083], ["Pt", "2b", 0, 0.5, 0.5], ["S", "4g", 0, 0.2106, 0]], "relaxed_in": "r²SCAN+rVV10", "starting_structure": "a measured one from the Crystallography Open Database"}, "values": {"infrared_active_lines": 6, "strongest_line_cm-1": 305, "its_intensity_km_per_mol": 339, "total_intensity_km_per_mol": 594, "highest_polar_longitudinal_frequency_cm-1": 335, "lines": [{"frequency_cm-1": 64, "symmetry": "B2g", "relative_intensity": null, "raman_active": true, "kinetic_energy": "Rb 100%"}, {"frequency_cm-1": 66, "symmetry": "B3g", "relative_intensity": null, "raman_active": true, "kinetic_energy": "Rb 78%, S 22%"}, {"frequency_cm-1": 79, "symmetry": "B3u (∥ a)", "relative_intensity": 8, "raman_active": false, "kinetic_energy": "Rb 60%, Pt 33%"}, {"frequency_cm-1": 80, "symmetry": "B2u (∥ b)", "relative_intensity": 14, "raman_active": false, "kinetic_energy": "Rb 60%, Pt 35%"}, {"frequency_cm-1": 101, "symmetry": "B1u (∥ c)", "relative_intensity": 14, "raman_active": false, "kinetic_energy": "Rb 54%, Pt 46%"}, {"frequency_cm-1": 102, "symmetry": "Ag", "relative_intensity": null, "raman_active": true, "kinetic_energy": "Rb 99%"}, {"frequency_cm-1": 141, "symmetry": "B3g", "relative_intensity": null, "raman_active": true, "kinetic_energy": "S 78%, Rb 22%"}, {"frequency_cm-1": 198, "symmetry": "B1u (∥ c)", "relative_intensity": 15, "raman_active": false, "kinetic_energy": "S 85%"}, {"frequency_cm-1": 304, "symmetry": "B1g", "relative_intensity": null, "raman_active": true, "kinetic_energy": "S 100%", "motion": "stretches Pt–S"}, {"frequency_cm-1": 305, "symmetry": "B3u (∥ a)", "relative_intensity": 100, "raman_active": false, "kinetic_energy": "S 78%, Pt 21%", "motion": "stretches Pt–S"}, {"frequency_cm-1": 306, "symmetry": "B2u (∥ b)", "relative_intensity": 25, "raman_active": false, "kinetic_energy": "S 80%, Pt 19%", "motion": "stretches Pt–S"}, {"frequency_cm-1": 353, "symmetry": "Ag", "relative_intensity": null, "raman_active": true, "kinetic_energy": "S 99%", "motion": "stretches Pt–S"}]}, "ground_state": {"method": "r²SCAN+rVV10", "program": "dft", "energy_above_hull_meV_per_atom": 0, "magnetic_order": "none"}, "notes_on_the_results": {"notes": ["The Born charges, as means over directions and each element's atoms, are 1.23 for Rb, 0.45 for Pt and −1.46 for S. A line's dipole needn't follow from the mean Born charges, since their principal values run from −1.12 to 2.46 for Pt and from −2.26 to −0.86 for S.", "The remaining notes are on the crystal's structure and ground state.", "Learned potentials relaxed some other structures of this formula and put them higher, and DFT didn't calculate them, so one may still be lower."]}, "run_times": {"this_property": ["r²SCAN+rVV10 finite-difference Γ-point phonons with their ground state (5 atoms, 135 k-points): 16 s on 16 vCPUs (Intel Xeon).", "r²SCAN DFPT permittivity and Born charges with their ground state (5 atoms, 135 k-points, further k-points of its own for the field's response): 39 s on 4 vCPUs (AMD EPYC).", "Together these used 6.9 vCPU-minutes."]}}